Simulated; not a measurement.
{"formula": "Sr2CaPN", "space_group": "P4/mmm", "property": "large polarons", "method": {"name": "r²SCAN, by Fröhlich's model and Feynman's solution of it, from the band masses, the Born charges and the vibrations at Γ", "program": "dft", "known_error": "In our tests on six simple semiconductors and halides, the electrons' coupling lay within 20% of the value that follows from measurements in five (listed by Devreese, arXiv:cond-mat/0004497) and was half of it in CuCl (whose measured phonon we took from memory), and holes, edges of d or f bands and compounds of Pb, Bi or Po weren't tested."}, "caution": "Some of these results are doubtful; see the notes after them.", "structure": {"cell": {"a": 5.053, "c": 4.723}, "sites": [["Sr", "2e", 0, 0.5, 0.5], ["Ca", "1a", 0, 0, 0], ["P", "1c", 0.5, 0.5, 0], ["N", "1b", 0, 0, 0.5]], "relaxed_in": "r²SCAN", "starting_structure": "a calculated one from the Alexandria database"}, "values": {"electron_frohlich_coupling": null, "electron_polaron_binding_meV": null, "electron_polaron_mass_m_e": null, "hole_frohlich_coupling": null, "hole_polaron_binding_meV": null, "hole_polaron_mass_m_e": null, "mean_longitudinal_polar_phonon_meV": null}, "ground_state": {"method": "r²SCAN", "program": "dft", "energy_above_hull_meV_per_atom": 64, "magnetic_order": "none"}, "notes_on_the_results": {"notes": ["A vibration at Γ is too near zero to tell whether the crystal would distort. It lies at 23i cm⁻¹, and its kinetic energy is 48% Ca and 48% P. The model can't be solved with that vibration. ε∞, which doesn't depend on the vibrations, is 7.53.", "The remaining notes are on the crystal's structure and ground state.", "At its size, the gap in r²SCAN is typically 20 to 40% too narrow, by our tests, and can be under half the real one."]}, "run_times": {"this_property": ["r²SCAN DFPT Γ-point phonons, permittivity and Born charges with their ground state (5 atoms, 320 k-points, 1,100-point k-mesh for the density and further k-points of its own for the field's response): 36 s on 16 vCPUs (Intel Xeon).", "r²SCAN DFPT Γ-point phonons with their ground state (5 atoms, 1,296 k-points): 49 s on 16 vCPUs (Intel Xeon).", "r²SCAN single point with band energies (5 atoms, 180 k-points, bands at 49 k-points): 16 s on 4 vCPUs (Intel Xeon).", "Together these used 24 vCPU-minutes."]}}